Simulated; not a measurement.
{"formula": "Na2S2O7", "space_group": "P-1", "property": "lattice thermal conductivity", "of": {"temperature_K": 300}, "method": {"name": "the phonons' Boltzmann equation with three-phonon, four-phonon and isotope scattering, and wave-like tunnelling between branches, on forces from r²SCAN", "program": "The DFT code, and phono3py 4.13, with our own scripts for the force constants, the four-phonon rates and the isotopes' scattering", "known_error": "In our test of r²SCAN near 300 K on 7 crystals with such strongly damped phonons, it was typically a factor of 1.4 from the measured value, and mostly too low. Our first tests had four-phonon rates from the quartic constants alone. With this record's method, on r²SCAN's or r²SCAN+rVV10's forces from the DFT code, 68 crystals' conductivities near 300 K lay a median of 12% above their measured values, and missed them by a factor of 1.3 on average. Most of those have no molecular ion."}, "notes": ["The conductivity is a mean over directions, for the perfect lattice as it is at 0 K, whether or not that survives to this temperature.", "The force constants were fitted to the forces in 142 randomly displaced supercells, with Born charges found by perturbation theory with r²SCAN.", "The strongest bonds set the cubic forces' share, which says little of a loosely held atom.", "The carriers' medians are weighted by the heat that each mode carries, and that of the free path needn't be the product of the other two. These medians follow whichever modes still carry the heat, so more scattering can raise them.", "Branches are counted from the lowest at each wavevector.", "The phonons' mesh has 343 wavevectors, and a listed mode's share of the heat is that of all its equivalent wavevectors together. The modes nearest Γ also stand for the longer waves that the mesh misses, so their shares, and those of the lowest frequencies, depend on the mesh. The four-phonon rates are sampled at random, so the lifetime and share of a mode that is scattered mostly that way can be far off.", "Tunnelling between branches is in the conductivity, and is left out of the shares of the heat and of the medians.", "An element's sites are numbered in the order in which the structure lists them.", "Wavevectors q are in the reciprocal axes of the conventional cell.", "The remaining notes are on the crystal's structure and ground state.", "The gap in r²SCAN is typically 20 to 30% too narrow, by our tests."], "caution": "Some of these results are doubtful; see the notes after them.", "structure": {"cell": {"a": 6.751, "b": 6.818, "c": 6.861, "alpha": 83.57, "beta": 62.97, "gamma": 83.66}, "sites": [["Na", "2i", 0.1184, 0.1655, 0.255], ["Na", "2i", 0.2712, 0.3616, 0.6749], ["S", "2i", 0.2336, 0.6596, 0.2501], ["S", "2i", 0.3581, 0.8587, 0.8134], ["O", "2i", 0.0845, 0.8291, 0.35], ["O", "2i", 0.1161, 0.5101, 0.2172], ["O", "2i", 0.2061, 0.74, 0.7912], ["O", "2i", 0.2645, 0.0526, 0.8917], ["O", "2i", 0.3777, 0.5842, 0.3492], ["O", "2i", 0.4159, 0.739, 0.0096], ["O", "2i", 0.4183, 0.1437, 0.3639]], "relaxed_in": "r²SCAN", "starting_structure": "a measured one from the Crystallography Open Database"}, "values": {"conductivity_W_per_m_K": 1.0, "conductivity_by_axis_W_per_m_K": {"a": 1.1, "b": 0.95, "c": 1.1}, "principal_conductivities_W_per_m_K": [0.87, 1.1, 1.1], "isotopically_pure_conductivity_W_per_m_K": 1.0, "conductivity_in_100_nm_grains_W_per_m_K": 0.99, "conductivity_by_axis_within_one_100_nm_grain_W_per_m_K": {"a": 1.1, "b": 0.92, "c": 1.0}, "frequency_below_which_heat_is_carried_in_100_nm_grains_cm-1": {"50%": 70, "90%": 581}, "percent_of_heat_by_the_lowest_three_branches_in_100_nm_grains": 49, "lattice_thermal_diffusivity_mm2_per_s": 0.47, "isochoric_heat_capacity_MJ_per_m3_K": 2.2, "heat_carriers": {"median_free_path_nm": 3.4, "median_speed_km_per_s": 2.2, "median_lifetime_ps": 1.6, "percent_of_heat_capacity_that_carries_half_the_heat": 1.8}, "frequency_below_which_heat_is_carried_cm-1": {"50%": 64, "90%": 579}, "percent_of_heat_by_frequency_cm-1": {"0 to 100": 66, "100 to 200": 13, "200 to 300": 3, "300 to 400": 0, "400 to 500": 0, "500 to 600": 12, "600 to 700": 1, "over 700": 5}, "percent_of_heat_by_branch": {"1": 18, "2": 17, "3": 17, "4": 5, "5": 4, "6": 2, "7 to 66": 36}, "modes_that_carry_the_most_heat": [{"branch": 1, "at": "q = (1/7, 0, 0)", "equivalent_wavevectors": 2, "frequency_cm-1": 18, "speed_km_per_s": 2.4, "lifetime_ps": 19, "percent_of_heat": 2.6}, {"branch": 3, "at": "q = (0, 0, 1/7)", "equivalent_wavevectors": 2, "frequency_cm-1": 36, "speed_km_per_s": 4.1, "lifetime_ps": 5.5, "percent_of_heat": 2.2}, {"branch": 3, "at": "q = (1/7, 0, 0)", "equivalent_wavevectors": 2, "frequency_cm-1": 39, "speed_km_per_s": 4.9, "lifetime_ps": 3.6, "percent_of_heat": 2.1}, {"branch": 3, "at": "q = (1/7, 0, 1/7)", "equivalent_wavevectors": 2, "frequency_cm-1": 41, "speed_km_per_s": 4.8, "lifetime_ps": 3.4, "percent_of_heat": 1.9}, {"branch": 1, "at": "q = (0, 1/7, 0)", "equivalent_wavevectors": 2, "frequency_cm-1": 17, "speed_km_per_s": 2.5, "lifetime_ps": 11, "percent_of_heat": 1.5}, {"branch": 2, "at": "q = (1/7, 0, 1/7)", "equivalent_wavevectors": 2, "frequency_cm-1": 26, "speed_km_per_s": 3.4, "lifetime_ps": 5.2, "percent_of_heat": 1.5}, {"branch": 2, "at": "q = (1/7, 0, 0)", "equivalent_wavevectors": 2, "frequency_cm-1": 23, "speed_km_per_s": 2.8, "lifetime_ps": 7.1, "percent_of_heat": 1.3}, {"branch": 3, "at": "q = (1/7, 1/7, 0)", "equivalent_wavevectors": 2, "frequency_cm-1": 45, "speed_km_per_s": 4.3, "lifetime_ps": 3.3, "percent_of_heat": 1.3}], "heat_capacity_weighted_anharmonic_linewidth_percent_of_frequency": 6.0, "cubic_forces_at_classical_thermal_displacements_percent_of_harmonic": 14, "four_phonon_percent_of_heat_carrying_phonons_scattering": 24, "tunnelling_percent_of_conductivity": 36}, "ground_state": {"method": "r²SCAN", "program": "dft", "energy_above_hull_meV_per_atom": 0, "magnetic_order": "none"}, "notes_on_the_results": {"notes": ["The isotopes' scattering is by Tamura's formula, with each atom's density of modes from our own sum over 15,151 wavevectors, in place of phono3py's widths.", "The four-phonon rates are our own sum of the golden rule. Beside the quartic constants, their amplitude has the cubic ones in second order, which cancel much of the quartic term where stiff bonds swing.", "Resonances, which the three-phonon rates already count, are subtracted from the four-phonon ones, and a rate that then falls below zero is set to zero.", "The direction of the lowest principal value lies 34° from b.", "The conductivity would be 24% higher without four-phonon scattering, and unchanged in the relaxation-time approximation.", "Our own correction for the longest sound waves, which phono3py's mesh samples poorly, gives 8% of the conductivity.", "The grains' walls are taken to scatter every phonon. The conductivity in grains includes 0.37 W/(m K) of tunnelling, which was calculated again with the walls' scattering added to the modes' widths. The values by axis within one grain include tunnelling.", "Tunnelling isn't calculated again for the mean values without four-phonon scattering and with one isotope of each element, but is held at 0.37 W/(m K).", "By the fitted force constants, the lowest optical mode at Γ is 59 cm⁻¹, with 65% of its kinetic energy on O (17% on O3 and 16% on O2), 24% on S (14% on S1 and 10% on S2) and 11% on Na; and the lowest mode of the waves that double the cell, at q = (0, 0, 1/2), is 37 cm⁻¹, with 53% of its kinetic energy on O (14% on O7 and 11% on O5), 28% on Na (18% on Na2 and 11% on Na1) and 18% on S (12% on S1). Under 40 cm⁻¹ the fit can be off by tens of cm⁻¹, and can hide a weak instability. A mode can be low because its atoms are heavy, so these shares needn't show which atom is held most loosely.", "At 300 K its phonons are strongly damped. Heat then also shifts their frequencies, which is left out, and can change the value by a third or more.", "A separate calculation of its harmonic spectrum, by frozen waves, found no imaginary mode at its own wavevectors."]}, "run_times": {"this_property": ["Drawing of randomly displaced supercells: 4 s on 4 vCPUs (AMD EPYC).", "r²SCAN single point, 120 runs: from 7 s (110 atoms, 2 k-points) to 28 s (110 atoms, 2×2×2 k-mesh) on 16 vCPUs (AMD EPYC), summing to 22 min.", "r²SCAN single point, 26 runs: from 14 s to 20 s (both of those: 66 atoms, 4 k-points) on 4 vCPUs (AMD EPYC), summing to 7.5 min.", "r²SCAN DFPT permittivity and Born charges with their ground state (22 atoms, 36 k-points, further k-points of its own for the field's response): 20 s on 16 vCPUs (AMD EPYC).", "phono3py and our own script, phonon Boltzmann transport with three-phonon scattering and randomly sampled four-phonon processes, after a fit of force constants to given forces (22 atoms, 343 three-phonon q-points): 31 min on 16 vCPUs (AMD EPYC).", "Together these used 15 vCPU-hours."]}}